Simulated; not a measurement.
{"formula": "Na2Zn3F8", "space_group": "C2/m", "property": "refractive index and optical absorption", "method": {"name": "r²SCAN by independent particles, moved to HSE06's gap, without excitons, local fields, phonons or spin–orbit coupling", "program": "dft", "known_error": "In our tests on 54 crystals with direct gaps over 1.2 eV, it missed the refractive index measured below the gap by 3% on average, while Abbe numbers were about a quarter too high, and absorption near the edge was often only half the measured."}, "notes": ["The onsets rest on HSE06's gap, which is too narrow in such halides, and leave out excitons, which lower a real edge and so take back part of that error. In our tests on five, that gap lay from 1.5 eV under the measured edge of absorption to 0.3 above it.", "The remaining notes are on the crystal's structure and ground state.", "The gap of a halide in r²SCAN is typically 25 to 35% too narrow, by our tests."], "structure": {"cell": {"a": 11.067, "b": 6.196, "c": 5.209, "beta": 110.38}, "sites": [["Na", "4i", 0.277, 0, 0.8441], ["Zn", "2a", 0, 0, 0], ["Zn", "4h", 0, 0.2622, 0.5], ["F", "4i", 0.1023, 0, 0.4154], ["F", "4i", 0.3926, 0, 0.5638], ["F", "8j", 0.1085, 0.2221, 0.8969]], "relaxed_in": "r²SCAN", "starting_structure": "a calculated one from the Alexandria database"}, "values": {"refractive_index_at_long_wavelengths": 1.41, "electronic_permittivity": 2.0, "refractive_index_at_589_nm": 1.42, "refractive_index_at_589_nm_by_polarisation": {"nearly perpendicular to the bc plane": 1.41, "at 4° from c": 1.42, "along b": 1.43}, "birefringence_at_long_wavelengths": 0.018, "birefringence_at_589_nm": 0.019, "abbe_number": 90, "onset_of_direct_absorption_at_1_per_μm_eV": 7.55, "onset_above_band_gap_eV": 0.82, "onset_of_direct_absorption_at_10_per_μm_eV": 8.47, "direct_absorption_at_589_nm_per_μm": 0, "efficiency_of_an_ideal_solar_cell_0.5_μm_thick_by_direct_absorption_percent": 0.0}, "ground_state": {"method": "r²SCAN", "program": "dft", "energy_above_hull_meV_per_atom": 20, "magnetic_order": "none"}, "notes_on_the_results": {"notes": ["Every transition is moved up by 1.76 eV, which makes the least direct gap 6.89 eV, as in HSE06. The band gap in HSE06 is 6.73 eV, and without phonons nothing is absorbed between the two.", "The transition across r²SCAN's least direct gap, at Γ, is forbidden or nearly so: its Kane energy 2|p|²/m is under 0.01 eV. The first transition at that point whose mean Kane energy is 1 eV or more lies 1.38 eV higher.", "Direct absorption that is under 1 per μm, but can still matter in a thick piece, begins at the least direct gap of 6.89 eV.", "Some polarisation reaches 1 per μm at 7.33 eV, and at 7.79 eV all of them do, a spread of 0.46 eV. The first polarisation lies along b and the last at 49° from a, 90° apart.", "Up to 14 eV, the mean ε₂, smoothed by 0.1 eV, has a peak of 1.2 at 10.2 eV."]}, "run_times": {"this_property": ["HSE06 single point with band energies (13 atoms, 32 k-points, bands at 3 k-points): 10 s on 16 vCPUs (AMD EPYC).", "r²SCAN single point with independent-particle optics (13 atoms, 120 k-points, 60-point k-mesh for the optics, 93 bands, k·p interpolation between the k-points): 80 s on 4 vCPUs (Intel Xeon).", "r²SCAN single point with independent-particle optics (13 atoms, 120 k-points, 1 k-point for the optics, 25 empty bands): 12 s on 4 vCPUs (AMD EPYC).", "Together these used 8.8 vCPU-minutes."]}}